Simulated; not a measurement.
{"formula": "Co5Ni", "space_group": "P-62m", "property": "relaxed structure and formation energy", "method": {"name": "r²SCAN", "program": "dft", "known_error": "On magnetic metals in our tests, it missed measured formation enthalpies by 0.08 eV per atom and volumes by 2% on average. Its competing phases and elements may have used one too. Put on one zero, their energies agreed within 0.13 meV per atom in nine of ten, but about one magnetic run in fifty ended in another state."}, "notes": ["A learned potential took the relaxation's first steps, and DFT finished it. No distortion of lower symmetry was looked for, except any that an order of spins or orbitals brings, so the crystal may be unstable against one.", "The hull is built from a list of measured and predicted phases of these elements, in the same method. Most of those were relaxed by a learned potential and then loosely by DFT, which in a few left the potential's cell as it was.", "In our tests the cohesive energies of 22 transition metals missed by 0.4 eV per atom on average, and a compound carries its elements' errors in proportion.", "The states at the Fermi level are averaged over about 0.1 eV.", "A label such as Co1 counts that element's sites, in the structure's order.", "The formation energy is relative to ferromagnetic fcc Co (lower in r²SCAN than its usual form) and ferromagnetic fcc Ni.", "Our list of phases has no other structure of this formula, so none was compared.", "r²SCAN puts the magnetic metals Cr, Fe and Co too low in energy beside many of their compounds, so one that has been made can seem unstable, most of all where that element is among its competing phases. In our tests, the formation energies of CoSb, Co₂P, Zr₂Co, HfCo₂, FeGe, FeSi and Cr₃Si lay about 0.1 to 0.2 eV per atom above measured ones, but those of Pt's alloys with Cr or Fe (CrPt₃, FePt, FePt₃ and Fe₃Pt) lay about as far below.", "r²SCAN can give a metal moments that are too large, or that the real one lacks, and can choose the wrong order."], "values": {"formation_energy_eV_per_atom": 0.008, "energy_above_hull_meV_per_atom": 23, "cohesive_energy_eV_per_atom": 4.71, "band_gap_eV": 0.0, "states_at_fermi_level_per_eV_per_atom": 0.84, "unenhanced_sommerfeld_coefficient_mJ_per_K2_per_mol_of_atoms": 1.97, "density_g_per_cm3": 9.23, "volume_Å3_per_atom": 10.6, "magnetic_order": "ferromagnetic", "kind_of_order_is_decided_in_this_method": true, "net_moment_μB_per_formula_unit": 9.5, "dimensions_of_bonding": 3, "is_polar": false, "nearest_neighbours_Å": {"Co–Co": 2.46, "Co–Ni": 2.46}, "neighbours": {"Co1": "9 Co (6 at 2.46 and 3 at 2.47 Å) and 3 Ni at 2.47 Å [anticuboctahedron]", "Co2": "2 Ni at 2.46 Å and 10 Co (4 at 2.46, 2 at 2.47 and 4 at 2.48 Å) [anticuboctahedron]", "Ni": "12 Co (6 at 2.46 and 6 at 2.47 Å) [anticuboctahedron]"}, "shortest_distances_of_other_pairs_Å": {"Ni–Ni": 4.0}, "lowest_mixture_of_other_formulas": [{"formula": "Co3Ni", "space_group": "P6_3/mmc", "share_of_atoms": 0.667, "formation_energy_eV_per_atom": -0.021, "structure_is_from": "the Materials Project"}, {"formula": "Co", "share_of_atoms": 0.333}], "energy_above_that_mixture_meV_per_atom": 23}, "structure": {"cell": {"a": 4.286, "c": 3.997}, "sites": [["Co", "2c", "1/3", "2/3", 0], ["Co", "3g", 0.3331, 0, 0.5], ["Ni", "1a", 0, 0, 0]], "relaxed_in": "r²SCAN", "before_relaxation": {"source": "a calculated one from the Alexandria database", "space_group": "P-62m", "cell": {"a": 4.322, "c": 4.022}, "sites": [["Co", "2c", "1/3", "2/3", 0], ["Co", "3g", 0.3338, 0, 0.5], ["Ni", "1a", 0, 0, 0]]}}, "notes_on_the_results": {"notes": ["The relaxed crystal is itself among the listed phases, one from Alexandria."]}, "run_times": {"relaxation_and_ground_state": ["The learned potential PET-OMat, first guess at the structure, which DFT may not use (6 atoms): 11 s on 4 vCPUs (AMD EPYC).", "r²SCAN single point, 8 runs: from 4 s (6 atoms, 810 k-points, light settings) to 84 s (12 atoms, 726 k-points, spin-polarised) on 4 vCPUs, summing to 3.3 min.", "r²SCAN single point, 2 runs (12 atoms, spin-polarised, light settings): 12 s (405 k-points) and 16 s (500 k-points) on 16 vCPUs (AMD EPYC).", "r²SCAN relaxation, 3 runs (spin-polarised): from 23 s (6 atoms, 810 k-points, 6 steps) to 1.9 min (12 atoms, 405 k-points, 7 steps) on 4 vCPUs (Intel Xeon), summing to 3.8 min.", "r²SCAN single point, 5 runs (spin-polarised, light settings): from 25 s (12 atoms, 405 k-points) to 5.2 min (6 atoms, 810 k-points) on 4 vCPUs, summing to 16 min.", "r²SCAN single point (6 atoms, 810 k-points, spin-polarised, light settings): 1.9 min on one H100 GPU.", "r²SCAN single point, with its SCF unconverged (6 atoms, 810 k-points, spin-polarised, light settings): 13 min on 4 vCPUs (Intel Xeon 6975P-C).", "r²SCAN single point with band energies (6 atoms, 1,872 k-points, bands at 263 k-points, spin-polarised): 48 s on 4 vCPUs (Intel Xeon 6975P-C).", "Together these used 2.6 vCPU-hours and 1.9 min of an H100."]}}